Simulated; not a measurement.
{"formula": "LaPuN2I", "space_group": "P2_1/m", "property": "Bader charges", "method": {"name": "r²SCAN, with Bader's analysis of the density", "program": "our DFT code", "known_error": "In our tests on over 100 crystals, our DFT code's and VASP's mean charges of an element differed by 0.01 e in the median, and by about 0.3 e at most, in perchlorates, where our DFT code's match a calculation with all the electrons."}, "notes": ["Sites are numbered by element in the order of the structure's list, and are given only where an element's atoms differ by 0.05 e or more.", "A Bader charge is not an oxidation state: in a salt it's usually smaller, and in an alloy it also counts how the atoms share the space.", "Our own script averages the atoms' charges, and gives any maximum of the density on a bond between two like atoms of a non-metal or metalloid to those atoms.", "The values leave out spin–orbit coupling.", "The remaining notes are on the crystal's structure and ground state.", "A partly filled 5f shell has several states in r²SCAN, and a calculation can end in one that is up to 0.1 eV per atom above the lowest, with another gap and another ranking of the magnetic orders.", "r²SCAN puts the filled 5f levels of plutonium too high and the empty ones too low, so the real gap may be much wider than r²SCAN's, as it was by 1.5 to 2 eV in our tests of three dioxides.", "r²SCAN can choose the wrong magnetic order, or give one to a crystal that really has none."], "caution": "The crystal's structure or ground state is in some doubt; see the notes after the results.", "structure": {"cell": {"a": 7.492, "b": 4.216, "c": 8.073, "beta": 106.62}, "sites": [["La", "2e", 0.1587, 0.25, 0.4203], ["Pu", "2e", 0.1348, 0.25, 0.9107], ["N", "2e", 0.9787, 0.25, 0.1048], ["N", "2e", 0.9948, 0.25, 0.6387], ["I", "2e", 0.5388, 0.25, 0.2469]], "relaxed_in": "r²SCAN", "starting_structure": "a calculated one from the Alexandria database"}, "values": {"mean_charges_e": {"La": 1.87, "Pu": 1.97, "N": -1.55, "I": -0.75}, "charges_of_unlike_sites_e": {"N1": -1.5, "N2": -1.6}, "mean_basin_volumes_Å3": {"La": 22.1, "Pu": 20.6, "N": 15.7, "I": 48.1}}, "ground_state": {"method": "r²SCAN", "program": "our DFT code", "energy_above_hull_meV_per_atom": 0, "magnetic_order": "antiferromagnetic"}, "notes_on_the_results": {"notes": ["The remaining notes are on the crystal's structure and ground state.", "The ground state's moments on plutonium are the spins alone, without the orbital moments that spin–orbit coupling brings. The real moments on plutonium, and their order, may be quite different, or they may vanish.", "In its magnetic order, a distortion strains the crystal by up to 0.4% and shifts atoms by up to 0.03 Å, which is averaged out in the structure that is given.", "The ground state's band edges weren't searched for again with spin–orbit coupling, so its gap with that may be too wide."]}, "run_times": {"this_property": ["Our DFT code, r²SCAN single point with Bader charges (40 atoms, 60 k-points, spin-polarised): 24 min on 16 vCPUs (Intel Xeon)."]}}